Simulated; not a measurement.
{"formula": "CoNiZnGe", "space_group": "F-43m", "property": "plasma frequency and Fermi velocity", "method": {"name": "r²SCAN", "program": "The DFT code and BoltzTraP2 26.3.1", "known_error": "In our tests on 28 metals, its plasma frequencies missed the measured ones by 13% in the median and were mostly too high, most of all in the magnets Fe and FeSn, at 1.7 and 2.6 times the measured."}, "notes": ["BoltzTraP2 interpolated the bands from 145 irreducible k-points. The sums over the Fermi surface are at 300 K, without spin–orbit coupling. The plasma frequency is Drude's, unscreened. All electrons are taken to have one mean free path λ, which isn't calculated. Correlations that make electrons heavier are left out.", "These are the figures of the magnetic order that is given, and can change much with that order.", "The remaining notes are on the crystal's structure and ground state.", "r²SCAN puts the magnetic metals Cr, Fe and Co too low in energy beside many of their compounds, so one that has been made can seem unstable, most of all where that element is among its competing phases.", "r²SCAN can give a metal moments that are too large, or that the real one lacks, and can choose the wrong order."], "values": {"plasma_frequency_eV": 6.15, "rms_fermi_velocity_1e5_m_per_s": 8.12, "resistivity_times_mean_free_path_1e-16_ohm_m2": 10.9, "spin_polarisation_of_current_percent": 60}, "structure": {"cell": {"a": 5.742}, "sites": [["Co", "4a", 0, 0, 0], ["Ni", "4b", 0.5, 0.5, 0.5], ["Zn", "4c", 0.25, 0.25, 0.25], ["Ge", "4d", 0.75, 0.75, 0.75]], "relaxed_in": "r²SCAN", "starting_structure": "a calculated one from the Alexandria database"}, "ground_state": {"method": "r²SCAN", "program": "dft", "energy_above_hull_meV_per_atom": 51, "magnetic_order": "ferromagnetic"}, "notes_on_the_results": {"notes": ["The mean plasma frequency is 5.50 eV for the majority spin and 2.76 eV for the minority spin, which add in squares. In these sums the two spins have 0.15 and 0.11 states per eV and atom, with root-mean-square velocities of 9.44 and 5.70 × 10⁵ m/s. With one relaxation time, the current's spin polarisation is 60%, in favour of the majority spin."]}, "run_times": {"this_property": ["r²SCAN single point with band energies, 3 runs (4 atoms, 16×16×16 k-mesh, spin-polarised): from 10 s (bands at 72 k-points) to 16 s (bands at 320 k-points) on 4 vCPUs (AMD EPYC), summing to 36 s.", "BoltzTraP2, band interpolation and Boltzmann transport, 2 runs (4 atoms, 7 bands): 12 s (145 irreducible k-points) and 14 s (72 irreducible k-points) on 4 vCPUs (AMD EPYC).", "Together these used 4.1 vCPU-minutes."]}}